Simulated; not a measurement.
{"material": "amorphous Dy₀.₇Al₀.₃O₁.₅ on 4H-SiC", "family": "amorphous insulators on GaN and silicon carbide", "design": {"channel": "4H-SiC", "host": "Dy", "guest": "Al", "share": 0.3, "nitrogen": 0}, "what": "one cell of amorphous Dy₀.₇Al₀.₃O₁.₅", "formula": "Al12Dy28O60", "method": "Quenched from the melt with the learned potential PET-MAD, which also gave the vibrations, and relaxed with its cell in r²SCAN (our DFT code). The gap with vibrations is from one snapshot, so its difference from the gap at rest is noisy. A gap is at Γ. It passes over one filled level for every 20 anions, and up to as many empty ones that are spread over fewer than ten atoms. The optical permittivity is from r²SCAN in VASP.", "check_against_measurements": {"summary": "Barriers for holes were compared with 18 photoemission values from three groups, mostly of simple oxides on GaN. A change of insulator within one group's values was 0.63 eV off, against 1.03 eV for predicting no change, but among the metal oxides alone it was hardly better than predicting no change. Barriers for electrons failed the same check (1.6 eV off, no better than no change), and oxynitrides, the interface's own dipole and the other properties are unchecked.", "properties": {"barrier for holes": {"bar": "missed, with an error in a change of 0.63 eV, where 0.5 was allowed and predicting no change gives 1.03", "least_change_taken_as_resolved": "0.65 eV"}}, "failed": {"barrier for electrons": "an error in a change of 1.63 eV, against a bar of 0.50 and 1.60 for predicting no change"}}, "known_limit": "Against 12 measured cases on GaN and SiC, ten of this method's conduction edges were within about 0.8 eV, as often high as low. MgO's was about 3 eV too low, and that of an oxide of Al and Ti 1.5 eV too high. So a change in the barrier for electrons between insulators was no better than predicting none. Where our DFT code holds a lanthanide's 4f shell in the core, it uses pslibrary's PAW files with an added f projector. That projector was set by agreement with VASP, so a repeat in VASP isn't wholly independent.", "caveats": ["The learned potential treated Dy as Y. DFT has Dy with its 4f shell in the core, so the edges leave out any 4f levels.", "By our own rule, a cell is partly crystallised if its cations' strongest Bragg peak is over half a perfect crystal's. Glassy ones have 0.15 to 0.4 of it, and some lie between.", "The hybrid's gaps of these glasses can miss those of real films by about 2 eV either way. Silica's is 9.9 eV against a measured 8.9 (Afanas'ev and Stesmans, 2000), and MgO's barriers on GaN are 2.3 eV for holes and 0.1 for electrons, against a measured 1.2 and 2.8 (Supardan and colleagues, 2019)."], "quench_ps": 13.8, "partly_crystallised": false, "density_g_cm3": 6.793, "optical_permittivity_zz": 3.371, "gap_ev": {"r2scan": 4.049, "hse06": 5.062, "dielectric_dependent_pbe0": 6.226, "dielectric_dependent_pbe0_with_vibrations": 6.009}, "cations": {"Al": {"anions_around": 4.083, "median_bond_angstrom": 1.764}, "Dy": {"anions_around": 6.214, "median_bond_angstrom": 2.29}}, "largest_force_left_ev_angstrom": 0.033, "structure_from_learned_potential": {"lattice_angstrom": [[11.263, 0.0, 0.0], [0.0, 11.263, 0.0], [0.0, 0.0, 11.263]], "sites_fractional": [["Al", 0.6343, 0.978, 0.7628], ["Al", 0.1894, 0.1078, 0.7794], ["Al", 0.1658, 0.292, 0.639], ["Dy", 0.844, 0.4486, 0.0075], ["Dy", 0.3794, 0.6218, 0.0459], ["O", 0.4118, 0.1166, 0.4336], ["O", 0.5322, 0.4791, 0.7669], ["Dy", 0.3899, 0.1247, 0.9607], ["O", 0.776, 0.5892, 0.1945], ["O", 0.1992, 0.0123, 0.344], ["O", 0.4437, 0.5524, 0.2245], ["O", 0.2867, 0.5186, 0.4393], ["O", 0.9824, 0.5239, 0.676], ["Al", 0.4897, 0.1576, 0.3026], ["O", 0.7915, 0.2528, 0.5631], ["O", 0.3075, 0.2364, 0.8044], ["O", 0.602, 0.7443, 0.3947], ["O", 0.0967, 0.8802, 0.1023], ["Dy", 0.3247, 0.4094, 0.2883], ["O", 0.2881, 0.9154, 0.5541], ["Dy", 0.2814, 0.93, 0.1861], ["O", 0.5049, 0.3137, 0.2933], ["Al", 0.8437, 0.522, 0.3254], ["O", 0.4869, 0.2998, 0.5873], ["Dy", 0.5546, 0.8792, 0.9895], ["O", 0.6042, 0.7869, 0.1491], ["Dy", 0.0948, 0.8919, 0.5953], ["Dy", 0.9135, 0.967, 0.1415], ["O", 0.3643, 0.9263, 0.013], ["O", 0.7604, 0.3888, 0.3227], ["O", 0.4175, 0.8918, 0.3364], ["O", 0.9736, 0.3405, 0.1144], ["O", 0.2865, 0.7355, 0.2106], ["Dy", 0.1963, 0.8836, 0.9094], ["O", 0.0617, 0.3345, 0.5321], ["Dy", 0.4103, 0.6904, 0.3728], ["Dy", 0.8928, 0.943, 0.82], ["Dy", 0.9151, 0.337, 0.6848], ["O", 0.1603, 0.3051, 0.2892], ["O", 0.8355, 0.7982, 0.0454], ["Dy", 0.031, 0.231, 0.955], ["O", 0.9397, 0.1111, 0.2739], ["O", 0.6431, 0.122, 0.3592], ["O", 0.7189, 0.0606, 0.1182], ["O", 0.6905, 0.8514, 0.8385], ["Dy", 0.111, 0.6796, 0.1439], ["Dy", 0.0861, 0.1592, 0.3976], ["Dy", 0.6093, 0.459, 0.1917], ["O", 0.3202, 0.0081, 0.7864], ["O", 0.5696, 0.5069, 0.4646], ["Dy", 0.7826, 0.2085, 0.2332], ["O", 0.0003, 0.5121, 0.3077], ["O", 0.6861, 0.6709, 0.6373], ["Al", 0.0767, 0.408, 0.2081], ["O", 0.1169, 0.4115, 0.9006], ["O", 0.8041, 0.8543, 0.2712], ["O", 0.9651, 0.7536, 0.824], ["O", 0.4268, 0.0956, 0.1746], ["O", 0.5307, 0.2694, 0.9384], ["Dy", 0.6204, 0.644, 0.8137], ["Dy", 0.0979, 0.5313, 0.4971], ["Dy", 0.4217, 0.486, 0.6053], ["O", 0.5686, 0.5227, 0.0076], ["O", 0.9843, 0.5981, 0.012], ["O", 0.1969, 0.4998, 0.1631], ["O", 0.4649, 0.7392, 0.8872], ["Al", 0.2555, 0.3788, 0.8427], ["Dy", 0.617, 0.9133, 0.3027], ["Dy", 0.3859, 0.8219, 0.6917], ["Dy", 0.1078, 0.6023, 0.8308], ["O", 0.4247, 0.6784, 0.5752], ["O", 0.8536, 0.3108, 0.8724], ["O", 0.2066, 0.764, 0.7465], ["O", 0.2376, 0.429, 0.6872], ["O", 0.2249, 0.1548, 0.6006], ["O", 0.7186, 0.3233, 0.0888], ["O", 0.3546, 0.4563, 0.9317], ["O", 0.072, 0.2298, 0.7538], ["O", 0.184, 0.1091, 0.9514], ["Dy", 0.415, 0.1308, 0.6373], ["Al", 0.6568, 0.6352, 0.4898], ["Al", 0.7544, 0.7446, 0.1714], ["Dy", 0.6345, 0.3216, 0.4714], ["O", 0.9079, 0.0739, 0.97], ["O", 0.5617, 0.0458, 0.8866], ["O", 0.0503, 0.7142, 0.5245], ["O", 0.8099, 0.5985, 0.4547], ["O", 0.7593, 0.0715, 0.7454], ["O", 0.5384, 0.9696, 0.6444], ["Al", 0.3288, 0.9859, 0.4259], ["Al", 0.8853, 0.6957, 0.9427], ["O", 0.2084, 0.6896, 0.9772], ["Al", 0.5061, 0.4171, 0.9072], ["Dy", 0.7095, 0.1751, 0.9487], ["Dy", 0.8145, 0.0545, 0.5501], ["Dy", 0.8803, 0.6901, 0.6274], ["O", 0.7874, 0.5923, 0.886], ["O", 0.0812, 0.9843, 0.7734], ["O", 0.8785, 0.8844, 0.6308], ["O", 0.9951, 0.0572, 0.5293]]}, "structure_after_r2scan": {"lattice_angstrom": [[11.226, -0.108, -0.118], [-0.108, 11.252, 0.251], [-0.118, 0.251, 11.297]], "sites_fractional": [["Al", 0.6287, 0.9832, 0.7648], ["Al", 0.1816, 0.1115, 0.8017], ["Al", 0.1571, 0.2964, 0.6281], ["Dy", 0.8426, 0.4446, 0.0064], ["Dy", 0.3688, 0.6012, 0.0488], ["O", 0.4194, 0.1133, 0.4288], ["O", 0.5312, 0.477, 0.7671], ["Dy", 0.3944, 0.1224, 0.9606], ["O", 0.7774, 0.5906, 0.1924], ["O", 0.2062, 0.0077, 0.3359], ["O", 0.4473, 0.5475, 0.2271], ["O", 0.2873, 0.5225, 0.4399], ["O", 0.9803, 0.5311, 0.6835], ["Al", 0.4999, 0.1535, 0.3013], ["O", 0.7864, 0.2557, 0.5696], ["O", 0.302, 0.2357, 0.7953], ["O", 0.6112, 0.7463, 0.3906], ["O", 0.1, 0.8742, 0.1015], ["Dy", 0.3304, 0.4063, 0.3035], ["O", 0.2845, 0.936, 0.5602], ["Dy", 0.2865, 0.9234, 0.186], ["O", 0.5103, 0.3101, 0.2922], ["Al", 0.8505, 0.5234, 0.3233], ["O", 0.4816, 0.3009, 0.5828], ["Dy", 0.5434, 0.8645, 0.9799], ["O", 0.6066, 0.7868, 0.144], ["Dy", 0.0909, 0.8996, 0.6058], ["Dy", 0.9205, 0.9674, 0.1435], ["O", 0.3633, 0.9236, 0.0112], ["O", 0.7657, 0.3891, 0.3241], ["O", 0.4209, 0.8863, 0.3416], ["O", 0.9754, 0.3409, 0.119], ["O", 0.2892, 0.7304, 0.2127], ["Dy", 0.1965, 0.8758, 0.911], ["O", 0.0434, 0.3534, 0.5361], ["Dy", 0.4199, 0.6861, 0.3711], ["Dy", 0.8866, 0.9399, 0.8275], ["Dy", 0.9122, 0.3428, 0.6874], ["O", 0.1614, 0.3101, 0.2965], ["O", 0.8391, 0.8008, 0.0386], ["Dy", 0.0278, 0.2332, 0.9643], ["O", 0.9532, 0.1109, 0.2634], ["O", 0.6543, 0.1188, 0.3645], ["O", 0.7267, 0.0608, 0.1321], ["O", 0.6804, 0.848, 0.8332], ["Dy", 0.1114, 0.677, 0.1476], ["Dy", 0.0995, 0.1507, 0.3935], ["Dy", 0.6125, 0.4582, 0.1899], ["O", 0.3094, 0.0139, 0.7909], ["O", 0.5686, 0.5091, 0.4622], ["Dy", 0.7938, 0.2099, 0.24], ["O", 0.0083, 0.5217, 0.2996], ["O", 0.6907, 0.6622, 0.6313], ["Al", 0.0812, 0.4118, 0.2091], ["O", 0.1116, 0.4075, 0.8957], ["O", 0.8092, 0.8508, 0.2646], ["O", 0.9624, 0.7515, 0.8245], ["O", 0.4463, 0.0832, 0.1746], ["O", 0.5311, 0.2663, 0.9404], ["Dy", 0.616, 0.6465, 0.8049], ["Dy", 0.0999, 0.5418, 0.5035], ["Dy", 0.4213, 0.4841, 0.6053], ["O", 0.5591, 0.5178, 0.0087], ["O", 0.984, 0.594, 0.0133], ["O", 0.2075, 0.4972, 0.1594], ["O", 0.4538, 0.7317, 0.8772], ["Al", 0.2474, 0.3752, 0.8339], ["Dy", 0.6249, 0.9181, 0.2872], ["Dy", 0.3816, 0.8207, 0.6893], ["Dy", 0.1021, 0.6025, 0.834], ["O", 0.4216, 0.6813, 0.5765], ["O", 0.8538, 0.3092, 0.8779], ["O", 0.2002, 0.7684, 0.7466], ["O", 0.2312, 0.4334, 0.6803], ["O", 0.2243, 0.1858, 0.5573], ["O", 0.7185, 0.3194, 0.0923], ["O", 0.3487, 0.4469, 0.926], ["O", 0.073, 0.2275, 0.7499], ["O", 0.1852, 0.118, 0.9636], ["Dy", 0.3968, 0.1312, 0.6307], ["Al", 0.667, 0.6319, 0.4828], ["Al", 0.757, 0.7456, 0.1655], ["Dy", 0.6317, 0.3214, 0.4709], ["O", 0.9039, 0.0734, 0.971], ["O", 0.5649, 0.0426, 0.8929], ["O", 0.0504, 0.7253, 0.5281], ["O", 0.819, 0.5955, 0.4523], ["O", 0.7586, 0.0699, 0.7451], ["O", 0.5248, 0.9742, 0.6527], ["Al", 0.3354, 0.982, 0.423], ["Al", 0.8835, 0.6931, 0.945], ["O", 0.2053, 0.6862, 0.9798], ["Al", 0.5017, 0.4139, 0.9077], ["Dy", 0.7102, 0.1708, 0.9594], ["Dy", 0.8113, 0.061, 0.5536], ["Dy", 0.8831, 0.695, 0.628], ["O", 0.7776, 0.5946, 0.8929], ["O", 0.0755, 0.9864, 0.7856], ["O", 0.8784, 0.8895, 0.6369], ["O", 0.9932, 0.0634, 0.5276]]}, "run_times": ["r²SCAN and HSE06 on the channel's crystal in our DFT code (8 atoms): 8 s on 16 vCPUs (Intel Xeon).", "melt, quench and vibrations of the glass with PET-MAD, 6 runs (100 atoms): 2,122 to 2,897 s each on 4 vCPUs (AMD EPYC).", "r²SCAN relaxation of the glass in our DFT code, 6 runs (100 atoms): 100 to 454 s each on 16 vCPUs (AMD EPYC, Intel Xeon).", "levels of the glass in our DFT code, once with HSE06 and twice with dielectric-dependent PBE0, 6 runs (100 atoms): 165 to 415 s each on 16 vCPUs (AMD EPYC, Intel Xeon).", "melt and quench of the insulator on the channel with PET-MAD, 10 runs (280 atoms): 1,299 to 1,603 s each on 16 vCPUs (AMD EPYC).", "r²SCAN relaxation of the stack in our DFT code, 10 runs (376 atoms): 201 to 516 s each on 16 vCPUs (AMD EPYC, Intel Xeon)."]}